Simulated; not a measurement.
{"material": "Ta on Cd₂SeTe(110)", "family": "semiconductors under one contact", "design": {"semiconductor": "Cd2SeTe", "face": "(110)", "contact": "Ta"}, "name": "Ta on Cd₂SeTe(110)", "semiconductor": "Cd2SeTe", "semiconductor_face": "(110)", "contact": "Ta", "contact_structure": "bcc", "contact_space_group": "Im-3m", "spin": "none, so any magnetic order is left out", "terminating_element": null, "segregated_element": null, "method": "Periodic cells of alternating semiconductor and contact, each with two interfaces and its own orientation of the contact, which takes the strain. The learned potential PET-MAD chose each cell's endings and arrangement. Our DFT code then relaxed all but the semiconductor's middle in r²SCAN (PAW, 480 eV). A barrier joins r²SCAN's Fermi level to the bulk's HSE06 band edges through the electrostatic potential in that middle, with spin–orbit coupling in the valence edge. It and the interface energy are means of the cell's two interfaces. The interface energy is against the bulk semiconductor and the strained contact, whose strain energy is the learned potential's, at the chemical potentials given, which are in the middle of any range that is left free, and against the pure element for any added atoms. That with no reservoir has each cell at the potentials that favour it least, of those that the two crystals allow with the difference between the two mixed elements held as given. A relaxation has settled once its forces are under 0.12 eV/Å and the next step promises under 0.03 eV, or once they are under 0.35 eV/Å and two steps have gained under 0.03 eV.", "check_against_measurements": {"summary": "The calculated electron barriers were compared with 84 published values, for cleanly laid metals and a few silicides on 16 semiconductors, and their difference between two semiconductors under one contact was 0.42 eV off (root mean square), or 0.38 eV without two partly finished cases. Diamond, SiC, GaN and ZnO were then set aside, as their barriers had been 0.6 to 1.2 eV off in separate checks of changing the contact, and on the other eleven it was 0.30 eV off, against 0.58 eV for predicting none, with barriers that were 0.16 eV too low on average, and nearly 0.4 eV on ZnS, ZnTe and CdTe. The difference between two contacts on one III–V crystal was worse than predicting none, and so was that between two nitrides or other such compounds on Si or Ge. On Ge, counting a later comparison, six of the seven contacts that were calculated under 0.35 eV measure 0.49 to 0.60. The ordered alloys, InAs, GaSb, AlSb, AlP, BP, BAs, BeTe, CdSe, the polar faces of CdS, compound contacts on any of these but Si and Ge, hole barriers, interface energies and the effect of changing the face are unchecked.", "properties": {"electron barrier": {"bar": "missed, with an error in a change of 0.42 eV, against a bar of 0.40 and 1.50 for predicting no change, once two partly finished cases are counted", "least_change_taken_as_resolved": "0.45 eV"}}, "failed": {"a barrier's change between two contacts on one III–V crystal": "an error in a change of 0.22 eV, against a bar of 0.40 and 0.17 for predicting no change", "a barrier's change between two nitrides or other such compounds on Si or Ge": "an error in a change of 0.36 eV, against a bar of 0.40 and 0.26 for predicting no change"}}, "notes": ["every interface is clean and at 0 K; the search lets the outer 3 to 4 Å of each crystal mix, which for a reactive metal can take up most or all of the contact, as that may be only 11 Å thick", "the search is short and can miss the lowest arrangement, and the barriers have no image lowering or band bending", "the k-mesh is shifted to leave out the zone's centre, so states at a band's very edge aren't sampled; a negative barrier means that the Fermi level lies in the band, and its size is rough", "VASP supplied the band edges' small steps from the k-mesh to the true extrema, and the spin–orbit shift", "the two mixed elements' chemical potentials differ as the energies of formation of CdSe and CdTe do, or as nearly as the contact allows", "Cd₂SeTe is an ordered crystal, which stands for the alloy with equal parts", "a parent compound's calculated gap is 0.2 to 0.4 eV too narrow, so this crystal's is probably narrower than the real alloy's"], "caution": "Some of these results are doubtful; see the notes after them.", "electron_barrier_eV": -0.36, "hole_barrier_eV": 1.45, "hse06_band_gap_eV": 1.1, "interface_energy_J_per_m2": 0.67, "interface_energy_with_no_reservoir_J_per_m2": 1.09, "values_are": "means over the cells", "cells_without_a_result": 0, "barrier_standard_error_eV": 0.26, "barrier_standard_error_is": "from the difference between a cell's two interfaces", "chemical_potentials_against_the_elements_eV": {"Cd": -0.55, "Se": -0.95, "Te": -0.55, "Ta": 0.0}, "cells": [{"contact_face": "(100)", "contact_strains_percent": [2.1, -4.3], "area_angstrom2": 85.4, "formula": "Cd33Se21Ta64Te19", "electron_barrier_eV": -0.31, "hole_barrier_eV": 1.41, "interface_energy_J_per_m2": 0.63, "rough_electron_barriers_at_the_semiconductors_upper_and_lower_faces_from_the_field_in_its_middle_eV": [-0.69, 0.07], "k_mesh": [4, 2, 1], "largest_force_eV_per_angstrom": 0.09, "relaxation_settled": true, "thickest_mixed_layer_angstrom": 0.0, "contact_atoms": 64, "contact_atoms_over_3.6_angstrom_from_the_semiconductors": 37, "structure_from_the_learned_potential": {"lattice_angstrom": [[0.0, 6.324, 0.0], [-13.502, 0.0, 0.0], [-1.318, 1.379, 40.424]], "species": ["Ta", "Ta", "Ta", "Ta", "Ta", "Ta", "Ta", "Ta", "Ta", "Ta", "Ta", "Ta", "Ta", "Ta", "Ta", "Ta", "Se", "Se", "Te", "Te", "Te", "Te", "Cd", "Cd", "Se", "Se", "Cd", "Cd", "Cd", "Cd", "Te", "Te", "Te", "Cd", "Cd", "Se", "Cd", "Se", "Cd", "Se", "Cd", "Cd", "Te", "Cd", "Te", "Cd", "Te", "Se", "Cd", "Se", "Cd", "Se", "Cd", "Cd", "Te", "Cd", "Te", "Cd", "Te", "Se", "Cd", "Se", "Cd", "Se", "Cd", "Cd", "Te", "Cd", "Te", "Cd", "Te", "Se", "Cd", "Se", "Cd", "Se", "Cd", "Cd", "Cd", "Cd", "Te", "Te", "Te", "Cd", "Se", "Se", "Se", "Se", "Se", "Ta", "Ta", "Ta", "Ta", "Ta", "Ta", "Ta", "Ta", "Ta", "Ta", "Ta", "Ta", "Ta", "Ta", "Ta", "Ta", "Ta", "Ta", "Ta", "Ta", "Ta", "Ta", "Ta", "Ta", "Ta", "Ta", "Ta", "Ta", "Ta", "Ta", "Ta", "Ta", "Ta", "Ta", "Ta", "Ta", "Ta", "Ta", "Ta", "Ta", "Ta", "Ta", "Ta", "Ta", "Ta", "Ta", "Ta", "Ta"], "cartesian_positions_angstrom": [[-10.676, 5.65, -17.068], [-7.34, 5.65, -17.068], [-10.71, 2.487, -17.044], [-7.305, 2.488, -17.043], [-0.533, 5.64, -17.044], [-3.975, 5.64, -17.042], [-0.584, 2.478, -17.026], [-3.924, 2.479, -17.026], [-2.249, 4.128, -15.446], [-2.251, 0.808, -15.442], [-5.671, 4.065, -15.424], [-5.677, 0.916, -15.424], [-12.336, 0.915, -15.421], [-12.342, 4.06, -15.424], [-9.009, 4.025, -15.371], [-9.007, 0.978, -15.356], [-10.708, 5.66, -14.178], [-7.31, 5.661, -14.18], [-3.918, 2.468, -13.838], [-0.587, 2.468, -13.827], [-7.293, 2.52, -13.603], [-10.713, 2.518, -13.597], [-3.742, 5.687, -13.33], [-0.786, 5.693, -13.319], [-13.328, 4.833, -11.041], [-4.663, 4.828, -11.038], [-10.554, 3.844, -10.772], [-7.427, 3.849, -10.776], [-2.242, 3.696, -10.76], [-9.0, 5.86, -9.261], [-6.934, 1.577, -9.095], [-11.067, 1.576, -9.092], [-2.248, 1.59, -8.977], [-4.599, 0.064, -8.85], [-13.395, 0.059, -8.849], [-9.003, 4.765, -6.751], [-11.183, 3.219, -6.769], [-4.549, 4.734, -6.749], [-6.824, 3.218, -6.77], [0.041, 4.732, -6.748], [-2.255, 3.32, -6.713], [-9.002, 6.213, -4.5], [-11.252, 1.58, -4.5], [-4.501, 6.213, -4.5], [-6.751, 1.58, -4.5], [0.0, 6.213, -4.5], [-2.25, 1.58, -4.5], [-9.002, 4.744, -2.25], [-11.252, 3.273, -2.25], [-4.501, 4.744, -2.25], [-6.751, 3.273, -2.25], [0.0, 4.744, -2.25], [-2.25, 3.273, -2.25], [-9.002, 6.213, 0.0], [-11.252, 1.58, 0.0], [-4.501, 6.213, 0.0], [-6.751, 1.58, 0.0], [0.0, 6.213, 0.0], [-2.25, 1.58, 0.0], [-9.002, 4.744, 2.25], [-11.252, 3.273, 2.25], [-4.501, 4.744, 2.25], [-6.751, 3.273, 2.25], [0.0, 4.744, 2.25], [-2.25, 3.273, 2.25], [-9.002, 6.213, 4.5], [-11.252, 1.58, 4.5], [-4.501, 6.213, 4.5], [-6.751, 1.58, 4.5], [0.0, 6.213, 4.5], [-2.25, 1.58, 4.5], [-8.975, 4.608, 6.646], [-11.333, 3.298, 6.726], [-4.466, 4.69, 6.711], [-6.68, 3.165, 6.83], [-0.034, 4.786, 6.818], [-2.188, 3.167, 6.82], [-8.85, 0.271, 8.272], [-4.51, 0.324, 8.419], [-0.21, 0.035, 8.958], [-11.268, 1.54, 8.957], [-2.329, 1.791, 9.274], [-6.747, 1.742, 9.274], [-9.692, 2.319, 11.143], [-0.196, 5.451, 11.875], [-3.638, 5.424, 12.094], [-10.299, 5.439, 12.126], [-6.961, 5.395, 12.149], [-0.195, 2.285, 12.162], [-1.903, 0.685, 13.324], [-1.897, 3.869, 13.338], [-12.035, 3.876, 13.365], [-12.038, 0.682, 13.364], [-8.633, 3.766, 13.396], [-8.615, 0.757, 13.401], [-5.289, 0.759, 13.408], [-5.272, 3.762, 13.414], [-3.552, 2.262, 14.95], [-0.213, 5.438, 14.953], [-6.93, 5.427, 15.006], [-3.613, 5.432, 14.986], [-10.303, 5.435, 15.005], [-10.36, 2.268, 15.001], [-6.947, 2.26, 15.018], [-0.213, 2.273, 15.016], [-8.64, 3.855, 16.655], [-5.253, 3.85, 16.657], [-1.893, 3.86, 16.63], [-12.028, 3.863, 16.639], [-8.637, 0.681, 16.657], [-5.254, 0.682, 16.661], [-1.894, 0.683, 16.633], [-12.027, 0.685, 16.644], [-10.333, 2.277, 18.353], [-6.95, 2.273, 18.366], [-3.567, 2.272, 18.36], [-0.204, 2.276, 18.337], [-10.33, 5.436, 18.348], [-6.95, 5.433, 18.358], [-3.57, 5.433, 18.35], [-0.202, 5.436, 18.341], [-12.013, 0.698, 20.023], [-8.644, 0.697, 20.03], [-5.26, 0.693, 20.025], [-1.881, 0.693, 20.021], [-12.017, 3.86, 20.022], [-8.64, 3.859, 20.028], [-5.257, 3.855, 20.029], [-1.885, 3.858, 20.024], [-0.198, 5.439, 21.723], [-10.327, 5.447, 21.734], [-6.949, 5.439, 21.726], [-3.571, 5.434, 21.725], [-0.197, 2.282, 21.724], [-10.328, 2.283, 21.736], [-6.951, 2.282, 21.728], [-3.572, 2.275, 21.725]]}, "structure_relaxed_in_r2scan": {"lattice_angstrom": [[0.0, 6.324, 0.0], [-13.502, 0.0, 0.0], [-1.323, 1.429, 40.348]], "species": ["Ta", "Ta", "Ta", "Ta", "Ta", "Ta", "Ta", "Ta", "Ta", "Ta", "Ta", "Ta", "Ta", "Ta", "Ta", "Ta", "Se", "Se", "Te", "Te", "Te", "Te", "Cd", "Cd", "Se", "Se", "Cd", "Cd", "Cd", "Cd", "Te", "Te", "Te", "Cd", "Cd", "Se", "Cd", "Se", "Cd", "Se", "Cd", "Cd", "Te", "Cd", "Te", "Cd", "Te", "Se", "Cd", "Se", "Cd", "Se", "Cd", "Cd", "Te", "Cd", "Te", "Cd", "Te", "Se", "Cd", "Se", "Cd", "Se", "Cd", "Cd", "Te", "Cd", "Te", "Cd", "Te", "Se", "Cd", "Se", "Cd", "Se", "Cd", "Cd", "Cd", "Cd", "Te", "Te", "Te", "Cd", "Se", "Se", "Se", "Se", "Se", "Ta", "Ta", "Ta", "Ta", "Ta", "Ta", "Ta", "Ta", "Ta", "Ta", "Ta", "Ta", "Ta", "Ta", "Ta", "Ta", "Ta", "Ta", "Ta", "Ta", "Ta", "Ta", "Ta", "Ta", "Ta", "Ta", "Ta", "Ta", "Ta", "Ta", "Ta", "Ta", "Ta", "Ta", "Ta", "Ta", "Ta", "Ta", "Ta", "Ta", "Ta", "Ta", "Ta", "Ta", "Ta", "Ta", "Ta", "Ta"], "cartesian_positions_angstrom": [[-10.678, 5.594, -16.99], [-7.335, 5.596, -16.993], [-10.691, 2.43, -16.98], [-7.321, 2.428, -16.982], [-0.541, 5.584, -16.949], [-3.963, 5.586, -16.959], [-0.562, 2.42, -16.964], [-3.943, 2.415, -16.972], [-2.263, 4.033, -15.407], [-2.255, 0.781, -15.401], [-5.661, 4.006, -15.376], [-5.675, 0.85, -15.372], [-12.34, 0.851, -15.36], [-12.346, 4.003, -15.372], [-9.006, 4.0, -15.303], [-9.011, 0.895, -15.271], [-10.729, 5.597, -14.028], [-7.283, 5.598, -14.034], [-3.928, 2.39, -13.696], [-0.588, 2.396, -13.698], [-7.312, 2.467, -13.587], [-10.698, 2.465, -13.578], [-3.786, 5.601, -13.342], [-0.727, 5.597, -13.344], [-13.261, 4.811, -10.986], [-4.742, 4.808, -10.984], [-10.539, 3.992, -10.848], [-7.46, 3.989, -10.85], [-2.249, 3.683, -10.934], [-9.001, 5.985, -9.204], [-6.909, 1.65, -9.138], [-11.093, 1.652, -9.138], [-2.25, 1.653, -8.994], [-4.589, 0.093, -8.879], [-13.412, 0.094, -8.879], [-9.001, 4.776, -6.736], [-11.185, 3.231, -6.798], [-4.55, 4.762, -6.74], [-6.818, 3.23, -6.799], [0.049, 4.763, -6.741], [-2.25, 3.359, -6.73], [-9.002, 6.213, -4.5], [-11.252, 1.58, -4.5], [-4.501, 6.213, -4.5], [-6.751, 1.58, -4.5], [0.0, 6.213, -4.5], [-2.25, 1.58, -4.5], [-9.002, 4.744, -2.25], [-11.252, 3.273, -2.25], [-4.501, 4.744, -2.25], [-6.751, 3.273, -2.25], [0.0, 4.744, -2.25], [-2.25, 3.273, -2.25], [-9.002, 6.213, 0.0], [-11.252, 1.58, 0.0], [-4.501, 6.213, 0.0], [-6.751, 1.58, 0.0], [0.0, 6.213, 0.0], [-2.25, 1.58, 0.0], [-9.002, 4.744, 2.25], [-11.252, 3.273, 2.25], [-4.501, 4.744, 2.25], [-6.751, 3.273, 2.25], [0.0, 4.744, 2.25], [-2.25, 3.273, 2.25], [-9.002, 6.213, 4.5], [-11.252, 1.58, 4.5], [-4.501, 6.213, 4.5], [-6.751, 1.58, 4.5], [0.0, 6.213, 4.5], [-2.25, 1.58, 4.5], [-8.982, 4.62, 6.643], [-11.333, 3.292, 6.756], [-4.458, 4.652, 6.662], [-6.692, 3.172, 6.842], [-0.033, 4.778, 6.804], [-2.172, 3.146, 6.854], [-8.888, 0.288, 8.283], [-4.516, 0.314, 8.321], [-0.215, -0.011, 8.995], [-11.293, 1.536, 8.974], [-2.356, 1.74, 9.269], [-6.734, 1.709, 9.235], [-9.772, 2.317, 11.227], [-0.216, 5.468, 11.946], [-3.64, 5.442, 12.11], [-10.303, 5.455, 12.129], [-6.943, 5.43, 12.124], [-0.202, 2.305, 12.157], [-1.927, 0.726, 13.353], [-1.922, 3.865, 13.364], [-12.03, 3.879, 13.409], [-12.024, 0.718, 13.403], [-8.6, 3.767, 13.399], [-8.595, 0.795, 13.405], [-5.296, 0.782, 13.45], [-5.287, 3.778, 13.454], [-3.573, 2.282, 14.992], [-0.213, 5.453, 15.001], [-6.922, 5.442, 15.041], [-3.596, 5.447, 15.014], [-10.306, 5.446, 15.013], [-10.34, 2.289, 14.982], [-6.946, 2.282, 15.053], [-0.216, 2.287, 15.023], [-8.656, 3.874, 16.661], [-5.25, 3.872, 16.661], [-1.887, 3.872, 16.634], [-12.021, 3.871, 16.631], [-8.661, 0.69, 16.664], [-5.25, 0.689, 16.666], [-1.887, 0.699, 16.639], [-12.018, 0.704, 16.634], [-10.352, 2.275, 18.344], [-6.956, 2.275, 18.36], [-3.564, 2.285, 18.357], [-0.205, 2.28, 18.326], [-10.338, 5.451, 18.362], [-6.95, 5.442, 18.381], [-3.568, 5.433, 18.364], [-0.213, 5.449, 18.36], [-12.012, 0.7, 20.04], [-8.657, 0.693, 20.048], [-5.265, 0.684, 20.03], [-1.879, 0.704, 20.031], [-12.015, 3.857, 20.024], [-8.654, 3.858, 20.031], [-5.261, 3.856, 20.033], [-1.878, 3.845, 20.028], [-0.206, 5.441, 21.744], [-10.325, 5.445, 21.74], [-6.946, 5.437, 21.74], [-3.575, 5.431, 21.745], [-0.2, 2.268, 21.735], [-10.33, 2.274, 21.73], [-6.957, 2.266, 21.735], [-3.567, 2.262, 21.74]]}}, {"contact_face": "(110)", "contact_strains_percent": [-3.7, -4.3], "area_angstrom2": 56.9, "formula": "Cd19Se15Ta47Te10", "electron_barrier_eV": -0.4, "hole_barrier_eV": 1.5, "interface_energy_J_per_m2": 0.72, "rough_electron_barriers_at_the_semiconductors_upper_and_lower_faces_from_the_field_in_its_middle_eV": [-0.06, -0.74], "k_mesh": [4, 4, 1], "largest_force_eV_per_angstrom": 0.131, "relaxation_settled": true, "thickest_mixed_layer_angstrom": 0.5, "contact_atoms": 47, "contact_atoms_over_3.6_angstrom_from_the_semiconductors": 28, "structure_from_the_learned_potential": {"lattice_angstrom": [[4.501, 6.324, 0.0], [-4.501, 6.324, 0.0], [-1.286, -1.994, 38.917]], "species": ["Ta", "Ta", "Ta", "Ta", "Ta", "Ta", "Ta", "Ta", "Ta", "Ta", "Ta", "Ta", "Ta", "Ta", "Ta", "Ta", "Se", "Se", "Se", "Se", "Cd", "Te", "Te", "Cd", "Cd", "Se", "Cd", "Se", "Cd", "Cd", "Te", "Cd", "Te", "Se", "Cd", "Se", "Cd", "Cd", "Te", "Cd", "Te", "Se", "Cd", "Se", "Cd", "Cd", "Te", "Cd", "Te", "Se", "Cd", "Se", "Cd", "Cd", "Cd", "Te", "Te", "Se", "Se", "Ta", "Ta", "Ta", "Ta", "Ta", "Ta", "Ta", "Se", "Ta", "Ta", "Ta", "Ta", "Ta", "Ta", "Ta", "Ta", "Ta", "Ta", "Ta", "Ta", "Ta", "Ta", "Ta", "Ta", "Ta", "Ta", "Ta", "Ta", "Ta", "Ta", "Ta", "Ta"], "cartesian_positions_angstrom": [[-0.986, 3.426, -16.878], [1.253, 1.762, -16.864], [-0.988, 6.513, -16.836], [-0.999, 9.703, -16.84], [1.265, 4.976, -16.778], [1.253, 8.125, -16.781], [-3.251, 4.974, -16.778], [3.498, 6.523, -16.766], [-1.008, 1.907, -14.598], [-1.002, 8.079, -14.537], [1.282, 3.294, -14.5], [3.479, 4.92, -14.41], [-0.942, 4.954, -14.366], [-3.262, 6.56, -14.348], [1.236, 9.746, -14.333], [1.298, 6.569, -14.277], [3.626, 6.75, -12.568], [0.993, 4.686, -12.427], [0.445, 8.206, -12.394], [-2.535, 4.977, -12.353], [-2.406, 8.133, -11.946], [2.293, 8.098, -9.267], [-2.287, 7.91, -9.157], [0.124, 6.621, -8.505], [-0.123, 0.253, -8.379], [-0.002, 10.966, -6.676], [2.215, 3.252, -6.782], [-0.018, 4.716, -6.731], [-2.236, 3.152, -6.836], [0.0, 12.537, -4.5], [-2.25, 7.905, -4.5], [0.0, 6.213, -4.5], [2.25, 7.905, -4.5], [0.0, 11.068, -2.25], [2.25, 3.273, -2.25], [0.0, 4.744, -2.25], [-2.25, 3.273, -2.25], [0.0, 12.537, 0.0], [-2.25, 7.905, 0.0], [0.0, 6.213, 0.0], [2.25, 7.905, 0.0], [0.0, 11.068, 2.25], [2.25, 3.273, 2.25], [0.0, 4.744, 2.25], [-2.25, 3.273, 2.25], [0.0, 12.537, 4.5], [-2.25, 7.905, 4.5], [0.0, 6.213, 4.5], [2.25, 7.905, 4.5], [0.033, 10.949, 6.622], [2.243, 3.258, 6.792], [-0.046, 4.624, 6.622], [-2.259, 3.105, 6.905], [0.098, 0.099, 8.504], [-0.095, 6.417, 8.509], [2.248, 7.718, 9.258], [-2.252, 8.067, 9.272], [0.388, 10.838, 10.426], [-0.431, 4.515, 10.431], [2.223, 7.777, 12.201], [-2.278, 7.68, 12.204], [-2.276, 4.569, 12.336], [4.46, 6.175, 12.394], [-0.034, 9.247, 12.404], [-0.018, 6.177, 12.404], [-0.014, 2.925, 12.41], [2.23, 4.547, 12.693], [-0.032, 10.874, 14.726], [2.216, 9.293, 14.729], [-2.285, 6.132, 14.732], [-0.039, 4.551, 14.735], [2.216, 6.192, 14.773], [-2.285, 9.227, 14.777], [-0.038, 1.385, 14.763], [-0.034, 7.711, 14.765], [-2.287, 7.682, 17.22], [2.212, 4.547, 17.183], [-0.024, 6.125, 17.187], [4.452, 6.121, 17.177], [2.215, 7.735, 17.215], [-0.049, 9.293, 17.18], [-0.024, 2.971, 17.182], [-2.285, 4.547, 17.175], [2.215, 2.971, 19.655], [2.216, 6.116, 19.649], [-0.033, 7.709, 19.656], [-0.033, 1.39, 19.633], [2.219, 9.298, 19.642], [-0.037, 10.859, 19.632], [-0.031, 4.548, 19.653], [-2.284, 6.121, 19.65]]}, "structure_relaxed_in_r2scan": {"lattice_angstrom": [[4.501, 6.324, 0.0], [-4.501, 6.324, 0.0], [-1.295, -2.007, 38.827]], "species": ["Ta", "Ta", "Ta", "Ta", "Ta", "Ta", "Ta", "Ta", "Ta", "Ta", "Ta", "Ta", "Ta", "Ta", "Ta", "Ta", "Se", "Se", "Se", "Se", "Cd", "Te", "Te", "Cd", "Cd", "Se", "Cd", "Se", "Cd", "Cd", "Te", "Cd", "Te", "Se", "Cd", "Se", "Cd", "Cd", "Te", "Cd", "Te", "Se", "Cd", "Se", "Cd", "Cd", "Te", "Cd", "Te", "Se", "Cd", "Se", "Cd", "Cd", "Cd", "Te", "Te", "Se", "Se", "Ta", "Ta", "Ta", "Ta", "Ta", "Ta", "Ta", "Se", "Ta", "Ta", "Ta", "Ta", "Ta", "Ta", "Ta", "Ta", "Ta", "Ta", "Ta", "Ta", "Ta", "Ta", "Ta", "Ta", "Ta", "Ta", "Ta", "Ta", "Ta", "Ta", "Ta", "Ta"], "cartesian_positions_angstrom": [[-0.965, 3.397, -16.887], [1.257, 1.759, -16.84], [-0.987, 6.52, -16.921], [-1.002, 9.695, -16.89], [1.27, 4.981, -16.803], [1.253, 8.125, -16.776], [-3.232, 4.951, -16.788], [3.502, 6.53, -16.779], [-1.009, 1.898, -14.542], [-0.987, 8.053, -14.511], [1.282, 3.298, -14.483], [3.481, 4.875, -14.458], [-0.946, 4.969, -14.372], [-3.272, 6.519, -14.362], [1.248, 9.74, -14.303], [1.296, 6.562, -14.32], [3.639, 6.655, -12.543], [0.924, 4.724, -12.415], [0.448, 8.2, -12.372], [-2.49, 4.957, -12.322], [-2.493, 8.194, -11.977], [2.305, 8.089, -9.279], [-2.268, 7.905, -9.133], [0.131, 6.596, -8.529], [-0.103, 0.239, -8.402], [0.008, 10.968, -6.665], [2.226, 3.243, -6.805], [-0.008, 4.713, -6.718], [-2.228, 3.144, -6.863], [0.0, 12.537, -4.5], [-2.25, 7.905, -4.5], [0.0, 6.213, -4.5], [2.25, 7.905, -4.5], [0.0, 11.068, -2.25], [2.25, 3.273, -2.25], [0.0, 4.744, -2.25], [-2.25, 3.273, -2.25], [0.0, 12.537, 0.0], [-2.25, 7.905, 0.0], [0.0, 6.213, 0.0], [2.25, 7.905, 0.0], [0.0, 11.068, 2.25], [2.25, 3.273, 2.25], [0.0, 4.744, 2.25], [-2.25, 3.273, 2.25], [0.0, 12.537, 4.5], [-2.25, 7.905, 4.5], [0.0, 6.213, 4.5], [2.25, 7.905, 4.5], [0.037, 10.935, 6.582], [2.243, 3.259, 6.851], [-0.049, 4.614, 6.584], [-2.256, 3.099, 6.992], [0.096, 0.094, 8.499], [-0.11, 6.424, 8.501], [2.244, 7.686, 9.304], [-2.263, 8.055, 9.286], [0.387, 10.801, 10.382], [-0.453, 4.492, 10.381], [2.216, 7.695, 12.272], [-2.28, 7.684, 12.23], [-2.283, 4.546, 12.299], [4.488, 6.166, 12.361], [-0.035, 9.224, 12.382], [-0.052, 6.159, 12.381], [-0.029, 2.894, 12.363], [2.212, 4.587, 12.681], [-0.028, 10.864, 14.734], [2.218, 9.293, 14.738], [-2.276, 6.1, 14.754], [-0.031, 4.53, 14.73], [2.217, 6.149, 14.826], [-2.284, 9.242, 14.79], [-0.031, 1.37, 14.73], [-0.035, 7.698, 14.754], [-2.284, 7.663, 17.192], [2.224, 4.533, 17.281], [-0.028, 6.122, 17.153], [4.471, 6.122, 17.125], [2.216, 7.736, 17.205], [-0.031, 9.274, 17.148], [-0.028, 2.952, 17.128], [-2.278, 4.534, 17.142], [2.218, 2.943, 19.627], [2.206, 6.12, 19.636], [-0.033, 7.705, 19.61], [-0.03, 1.364, 19.56], [2.226, 9.29, 19.549], [-0.049, 10.854, 19.543], [-0.014, 4.536, 19.56], [-2.281, 6.104, 19.543]]}}], "notes_on_the_results": {"notes": ["in cells 1 and 2 the two interfaces together are rich in the semiconductor's anions, as the search could choose among a face's endings and add atoms; a real contact with fewer to draw on could have another barrier", "at electron barriers under 0.14 eV the Fermi level is inside r²SCAN's own conduction band, whose electrons may hold the barrier up", "the search could add or remove atoms at the chemical potentials given, as if from a reservoir, and the interface energy includes what that gained; had the two crystals been their only source, with pure elements left over or the alloy's proportions shifted, the same cells would give 1.09 J/m², or less if those elements reacted in turn"]}, "run_times": ["structure search with the learned potential PET-MAD, 3 runs (91 to 140 atoms): 406 to 777 s each on 16 vCPUs (AMD EPYC, Intel Xeon).", "r²SCAN relaxation in our DFT code, 2 runs (91 to 137 atoms): 166 to 794 s each on 16 vCPUs (AMD EPYC, Intel Xeon).", "r²SCAN single point in our DFT code (137 atoms): 975 s on 16 vCPUs (AMD EPYC).", "r²SCAN single point in our DFT code (91 atoms): 157 s on 16 vCPUs (AMD EPYC)."]}